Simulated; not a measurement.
{"formula": "Y2NiIrAl4", "space_group": "Amm2", "property": "optical response and colour of a metal", "method": {"name": "r²SCAN", "program": "dft", "known_error": "In our tests on 21 metals, its reflectance near 633 nm missed the measured one by 4 percentage points in the median, but by 19 to 28 in copper, TiN and AuAl₂, and in an earlier test by 38 in VN."}, "notes": ["The spectrum is that of independent particles, without local fields or spin–orbit coupling. The free electrons' damping isn't calculated, but taken as 0.1 eV. The transitions between bands are smeared by 0.1 eV, and their lifetimes, which would smooth peaks and dips, are left out.", "A reflectance is a flat surface's at normal incidence, and the colour is that of its mirror reflection in daylight. They and ε are means over polarisations. The film is free-standing and has that mean ε, and the sunlight is AM1.5G. The sphere is far smaller than the wavelength, and a value for a range is a mean over photon energy.", "The lowest plasmon is taken as the first energy at which ε₁ rises through zero with an ε₂ under 2, or under 5 if that zero is sharp. The strongest peak of energy loss can lie far higher. Over 8 eV ε₁ often grazes zero, so the plasmon can be many eV wide, and another zero could have counted. Its energy hasn't been tested against measurement."], "values": {"unscreened_plasma_energy_of_free_electrons_eV": 3.79, "least_unscreened_plasma_energy_over_polarisations_eV": 2.87, "polarisation_of_plasmon_and_onset": "along b", "lowest_plasmon_eV": 15.37, "interband_onset_eV": null, "reflectance_percent": {"450 nm": 50, "550 nm": 52, "633 nm": 54, "650 nm": 55}, "permittivity_at_633_nm": {"ε1": -1.6, "ε2": 19}, "interband_ε2": {"0.5 eV": 59, "0.75 eV": 30, "1 eV": 21, "1.25 eV": 22, "1.5 eV": 25, "2 eV": 17, "3 eV": 12, "5 eV": 8.3}, "plasmonic_quality_−ε1/ε2_at_633_nm": 0.09, "colour_CIELAB": {"L*": 77, "a*": 1, "b*": 2, "C*": 2}, "sunlight_absorbed_by_an_opaque_piece_percent": 44, "daylight_through_a_10_nm_film_percent": 27, "width_of_hyperbolic_range_eV": 0.0, "absorption_of_a_small_sphere_in_water_um2_per_um3": {"400 to 700 nm": 18, "700 to 1350 nm": 5.7}, "mean_interband_ε2_from_800_to_2500_nm": 28}, "structure": {"cell": {"a": 6.984, "b": 4.091, "c": 10.301}, "sites": [["Y", "2a", 0, 0, 0], ["Y", "2b", 0.5, 0, 0.1241], ["Ni", "2a", 0, 0, 0.2754], ["Ir", "2b", 0.5, 0, 0.8457], ["Al", "4c", 0.1879, 0, 0.7187], ["Al", "4c", 0.2981, 0, 0.4]], "relaxed_in": "r²SCAN", "starting_structure": "a calculated one from the Open Quantum Materials Database"}, "ground_state": {"method": "r²SCAN", "program": "dft", "energy_above_hull_meV_per_atom": 21, "magnetic_order": "none"}, "notes_on_the_results": {"notes": ["The free electrons' plasma energy is 3.79 eV (2.9 along a, 4.8 along b and 3.5 along c). The plasmon is given for light polarised along b, where the crystal conducts best. That polarisation's ε₁ first rises through zero at 3.17 eV, but with an ε₂ of 7.5 that is too damped to count as a plasmon. The lowest zero that is sharp, or has little loss, is the plasmon at 15.37 eV.", "For light polarised along b, the ε₂ of the transitions between bands is already over 1 at 0.3 eV, the lowest energy that is looked at, so no onset is given. A clear window, in which it stays under 1 just above the plasmon, is looked for only where the plasmon lies under 5 eV.", "At 633 nm, by axis, ε is −3.7 + 23i along a, −4.5 + 16i along b and 3.5 + 17i along c. Depending on the polarisation, it reflects 59% along a, 56% along b and 48% along c, a contrast of 11 points.", "The absorption of a small sphere of it in water has no strong, clear peak between 0.5 and 5 eV, but rises to 58 μm² per μm³ by 5 eV. The sphere's plasmon needs ε₁ near −3.5 and a small ε₂.", "From 0.92 eV to 2.80 eV, ε₁ is negative for one polarisation and positive for another, and that is the widest of several such stretches. But to count as hyperbolic it has to be larger in size than ε₂ in both, and no such range is 0.05 eV wide. Within that stretch it comes nearest at 1.03 eV, where ε is −4.4 + 26i along a, −7.4 + 23i along b and 5.2 + 17i along c."]}, "run_times": {"this_property": ["r²SCAN single point with independent-particle optics (8 atoms, 480 k-points, 240-point k-mesh for the optics, 100 bands, k·p interpolation between the k-points): 95 s on 4 vCPUs (AMD EPYC)."]}}